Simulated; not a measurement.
{"formula": "Y2V2O7", "space_group": "Fd-3m", "property": "a calculation that gave no result", "of": {"calculation": "a slab", "settings": {"faces": 3, "most_electrons": 3000, "hybrid_electrons": 1200, "states": true, "thickness": 12, "hybrid": true}, "face": "(2 1 0)", "cut": "1 of 2"}, "method": {"name": "a slab, for the crystal as relaxed in r²SCAN", "program": "dft"}, "notes": ["The remaining notes are on the crystal's structure and ground state.", "r²SCAN can choose the wrong magnetic order, or give one to a crystal that really has none."], "caution": "The crystal's structure or ground state is in some doubt; see the notes after the results.", "structure": {"origin_choice": 2, "cell": {"a": 9.996}, "sites": [["Y", "16c", 0, 0, 0], ["V", "16d", 0.5, 0.5, 0.5], ["O", "8a", 0.125, 0.125, 0.125], ["O", "48f", 0.4204, 0.125, 0.125]], "relaxed_in": "r²SCAN", "starting_structure": "a calculated one from the Materials Project"}, "ground_state": {"method": "r²SCAN", "program": "dft", "energy_above_hull_meV_per_atom": 51, "magnetic_order": "antiferromagnetic", "kind_of_order_is_decided_in_this_method": false}, "notes_on_the_results": {"notes": ["The slab of (2 1 0) gave no values. A run needed more time or memory than it was given.", "The remaining notes are on the crystal's structure and ground state.", "Learned potentials relaxed some other structures of this formula and put them higher, and DFT didn't calculate them, so one may still be lower.", "The magnetic order is undecided, since the states that were compared may fill their orbitals differently.", "Without a U, the gap in r²SCAN of a compound with moments on an open d shell can be several times too narrow."]}, "run_times": {"this_calculation": ["The learned potential PET-OMat, first guess at the structure, which DFT may not use (44 atoms): 10 s on 4 vCPUs (AMD EPYC).", "The learned potential PET-OMat, screening and relaxations of candidate slabs, 7 runs: from 8 s (at most 96 atoms) to 8.4 min (at most 200 atoms, 3 faces) on 16 vCPUs, summing to 22 min.", "r²SCAN single point, with its SCF unconverged (132 atoms, 12 k-points, spin-polarised, cell with vacuum): 61 min on 16 vCPUs (AMD EPYC).", "r²SCAN single point, with its SCF unconverged, 6 runs (220 atoms, spin-polarised, cell with vacuum): from 2.2 h (9 k-points) to 5.6 h (8 k-points) on 32 vCPUs (AMD EPYC), summing to 20 h.", "r²SCAN single point, 3 runs (132 atoms, spin-polarised, cell with vacuum): from 64 min (40 k-points) to 2.3 h (12 k-points) on 32 vCPUs, summing to 5.7 h.", "r²SCAN single point, 7 runs (spin-polarised): from 3.1 min (44 atoms, 60 k-points) to 91 min (132 atoms, 8 k-points, cell with vacuum) on 16 vCPUs, summing to 2.9 h.", "r²SCAN relaxation in a fixed cell, with its SCF unconverged (88 atoms, 12 k-points, spin-polarised, cell with vacuum): 24 min on 16 vCPUs (Intel Xeon).", "r²SCAN relaxation in a fixed cell, 2 runs (spin-polarised, cell with vacuum): 3.2 h (88 atoms, 12 k-points, 7 steps) and 5.4 h (132 atoms, 24 k-points, 13 steps) on 32 vCPUs.", "r²SCAN relaxation in a fixed cell, 2 runs (132 atoms, spin-polarised, cell with vacuum): 5.5 h (12 k-points, 16 steps) and 7.4 h (8 k-points, 15 steps) on 16 vCPUs (AMD EPYC).", "r²SCAN single point with band energies, with its SCF unconverged (132 atoms, 48 k-points, bands at 14 k-points, spin-polarised, cell with vacuum): 3.2 h on 32 vCPUs (AMD EPYC).", "r²SCAN single point with band energies, out of memory (132 atoms, 48 k-points, bands at 14 k-points, spin-polarised, cell with vacuum): 17 s on 32 vCPUs (AMD EPYC).", "r²SCAN single point with band energies (132 atoms, 48 k-points, bands at 14 k-points, spin-polarised, cell with vacuum): 2.6 h on 32 vCPUs (AMD EPYC).", "r²SCAN single point with band energies, 2 runs (44 atoms, bands at 1 k-point, spin-polarised): 55 s (32 k-points) and 78 s (3×3×3 k-mesh) on 16 vCPUs (AMD EPYC).", "r²SCAN single point, out of memory, 3 runs (220 atoms, spin-polarised, cell with vacuum): from 2 s (9 k-points) to 4 s (8 k-points) on 32 vCPUs (AMD EPYC), summing to 10 s.", "r²SCAN relaxation in a fixed cell, unfinished (220 atoms, 8 k-points, spin-polarised, cell with vacuum): 20 h on 32 vCPUs (AMD EPYC).", "HSE06 single point with band energies (44 atoms, 3×3×3 k-mesh, bands at 1 k-point, spin-polarised): 3.5 min on 32 vCPUs (AMD EPYC).", "Together these used 2209 vCPU-hours."]}}